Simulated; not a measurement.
{"formula": "InAl2P3", "space_group": "Cc", "property": "spin–orbit splittings at the band edges", "method": {"name": "r²SCAN with spin–orbit coupling", "program": "dft", "known_error": "In our tests on 11 semiconductors with no atom heavier than tellurium, r²SCAN's split-off energies were typically 5% under the measured ones (in Carrier and Wei, arXiv:cond-mat/0403409), while its gaps are usually too narrow, and its spin splittings have had only one test against measurement (Sakano et al., arXiv:1205.3005)."}, "notes": ["The bands, and so the gap, were made self-consistent with spin–orbit coupling, with no atom moved.", "Coordinates of k are in the reciprocal axes of the conventional cell.", "The remaining notes are on the crystal's structure and ground state.", "The gap in r²SCAN is typically 20 to 30% too narrow, by our tests."], "values": {"r²SCAN_gap_without_the_coupling_eV": 1.96, "r²SCAN_gap_with_the_coupling_eV": 1.94, "valence_top_at": "near k = (0, 0.01, 0)", "conduction_bottom_at": "zone-boundary point k = (0, 1, 0)", "valence_split_off_energy_eV": 0.075, "valence_spin_splitting_meV": 0, "valence_spin_splitting_coefficient_α_eV_Å": "under 0.05", "conduction_spin_splitting_meV": 0, "conduction_spin_splitting_coefficient_α_eV_Å": 0.08}, "structure": {"cell": {"a": 6.87, "b": 11.917, "c": 6.865, "beta": 109.34}, "sites": [["In", "4a", 0, 0.0863, 0], ["Al", "4a", 0.0002, 0.4172, 1], ["Al", "4a", 0.0006, 0.2535, 0.5005], ["P", "4a", 0.1067, 0.4179, 0.3673], ["P", "4a", 0.1331, 0.2609, 0.869], ["P", "4a", 0.137, 0.093, 0.3906]], "relaxed_in": "r²SCAN", "starting_structure": "a calculated one from the Alexandria database"}, "ground_state": {"method": "r²SCAN", "program": "dft", "energy_above_hull_meV_per_atom": 3, "magnetic_order": "none"}, "notes_on_the_results": {"notes": ["Without the coupling, the valence edge at Γ has three levels within 33 meV. With it, the second pair of levels there lies 21 meV lower than the first, and the third 89 meV lower. That fits one threefold level which the crystal field has split, with a split-off energy of 75 meV, though the levels' orbitals weren't examined.", "Without the coupling, the conduction edge isn't a threefold level that lies clear of the other bands, so it gets no split-off energy.", "Spins at the valence edge: the band's two branches lie within 1 meV of each other. Near Γ they have no splitting that is linear in k, or one with a coefficient under 0.05 eV Å.", "Spins at the conduction edge: the band's two branches lie within 1 meV of each other. Near the zone-boundary point k = (0, 1, 0) they part by 2αk, with a linear coefficient α of 0.08 eV Å roughly across [3 0 −2] and next to nothing along it. The spins turn the opposite way to k as k goes round the point, in Dresselhaus's pattern. Their component along any one axis makes up at most 63% of their squared length, with each direction of k weighted by its splitting squared."]}, "run_times": {"this_property": ["r²SCAN+SOC single point with band energies (12 atoms, 36 k-points, with a search for the band edges): 3.3 min on 16 vCPUs (AMD EPYC)."]}}